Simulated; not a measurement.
{"series": "Ions by the loss of NH2 from MMe2(NH2), in the gas", "what_changes": "the central atom, M", "about": "These values are gathered from the members' own records, and the series may have further members that aren't given here. A pair of members is compared in the methods that have both. The methods disagree on it if two put it in opposite orders, each by more than any stated margin, and it's otherwise too close to tell if one is within that margin. Signs are counted likewise. A percentage is null where the mean size is within the margin. Agreement between methods doesn't show that they're right.", "quantities": [{"quantity": "the threshold at 0 K of dissociative attachment, with the electron on what is lost, in eV", "methods_and_checks": ["A threshold is the least energy that an electron has to bring for the parts at rest, with no barrier or resonance calculated, and a negative one means that the step gives out energy. Single points in PySCF, in a triple-zeta basis with diffuse functions (quadruple zeta for CCSD(T)), on ωB97X-D3(BJ) structures, with a shared spin–orbit shift and, unless the value is vertical, zero-point energy. A member may never have been made. Each ion has the lowest form that any start reached. Other isomers weren't searched for, and may lie lower. Thresholds of attachment aren't checked against measurements."], "members": [{"member": "e⁻ + BMe2(NH2) → BMe2 + NH2⁻", "ωB97M-V": 5.21, "PBE0-D3(BJ)": 5.13, "r²SCAN-D4": 4.96, "B2GP-PLYP-D3(BJ)": 5.11, "CCSD(T)": 5.09}, {"member": "e⁻ + AlMe2(NH2) → AlMe2 + NH2⁻", "ωB97M-V": 4.1, "PBE0-D3(BJ)": 3.94, "r²SCAN-D4": 3.9, "B2GP-PLYP-D3(BJ)": 4.01, "CCSD(T)": 3.99}, {"member": "e⁻ + GaMe2(NH2) → GaMe2 + NH2⁻", "ωB97M-V": 3.31, "PBE0-D3(BJ)": 3.31, "r²SCAN-D4": 3.25, "B2GP-PLYP-D3(BJ)": 3.34, "CCSD(T)": 3.34}, {"member": "e⁻ + InMe2(NH2) → InMe2 + NH2⁻", "ωB97M-V": 2.63, "PBE0-D3(BJ)": 2.6, "r²SCAN-D4": 2.51, "B2GP-PLYP-D3(BJ)": 2.6, "CCSD(T)": 2.59}, {"member": "e⁻ + SiMe2(NH2) → SiMe2 + NH2⁻", "ωB97M-V": 2.66, "PBE0-D3(BJ)": 3.0, "r²SCAN-D4": 3.05, "B2GP-PLYP-D3(BJ)": 2.83, "CCSD(T)": 2.67}, {"member": "e⁻ + GeMe2(NH2) → GeMe2 + NH2⁻", "note": "GeMe2 keeps 1 imaginary mode, of up to 65i cm⁻¹, which pushing the atoms that way didn't remove.", "ωB97M-V": 1.8, "PBE0-D3(BJ)": 2.03, "r²SCAN-D4": 2.05, "B2GP-PLYP-D3(BJ)": 1.9, "CCSD(T)": 1.8}, {"member": "e⁻ + SnMe2(NH2) → SnMe2 + NH2⁻", "ωB97M-V": 1.43, "PBE0-D3(BJ)": 1.58, "r²SCAN-D4": 1.61, "B2GP-PLYP-D3(BJ)": 1.41, "CCSD(T)": 1.36}], "agreement": {"margin": 0.05, "all methods": {"on_each_member's_sign": {"agree": 7, "disagree": 0}, "on_each_pair's_order": {"agree": 20, "disagree": 0, "too_close_to_tell": 1}}, "PBE0-D3(BJ) against ωB97M-V": {"on_each_member's_sign": {"agree": 7, "disagree": 0}, "on_each_pair's_order": {"agree": 20, "disagree": 0, "too_close_to_tell": 1}, "mean_difference": 0.0643, "mean_absolute_difference_as_percent_of_the_mean_size": 4.7, "mean_absolute_difference_in_changes_between_members_as_percent_of_their_mean_size": 13.8}, "r²SCAN-D4 against ωB97M-V": {"on_each_member's_sign": {"agree": 7, "disagree": 0}, "on_each_pair's_order": {"agree": 20, "disagree": 0, "too_close_to_tell": 1}, "mean_difference": 0.0271, "mean_absolute_difference_as_percent_of_the_mean_size": 6.9, "mean_absolute_difference_in_changes_between_members_as_percent_of_their_mean_size": 18.8}, "B2GP-PLYP-D3(BJ) against ωB97M-V": {"on_each_member's_sign": {"agree": 7, "disagree": 0}, "on_each_pair's_order": {"agree": 20, "disagree": 0, "too_close_to_tell": 1}, "mean_difference": 0.00857, "mean_absolute_difference_as_percent_of_the_mean_size": 2.6, "mean_absolute_difference_in_changes_between_members_as_percent_of_their_mean_size": 7.5}, "CCSD(T) against ωB97M-V": {"on_each_member's_sign": {"agree": 7, "disagree": 0}, "on_each_pair's_order": {"agree": 20, "disagree": 0, "too_close_to_tell": 1}, "mean_difference": -0.0429, "mean_absolute_difference_as_percent_of_the_mean_size": 1.8, "mean_absolute_difference_in_changes_between_members_as_percent_of_their_mean_size": 4.6}}}, {"quantity": "the threshold at 0 K of dissociative ionisation, in eV", "methods_and_checks": ["A threshold is the least energy that an electron has to bring for the parts at rest, with no barrier or resonance calculated, and a negative one means that the step gives out energy. Single points in PySCF, in a triple-zeta basis with diffuse functions (quadruple zeta for CCSD(T)), on ωB97X-D3(BJ) structures, with a shared spin–orbit shift and, unless the value is vertical, zero-point energy. A member may never have been made. Each ion has the lowest form that any start reached. Other isomers weren't searched for, and may lie lower. The check that follows covers only the members that are marked as within it. On 16 measured thresholds of dissociative ionisation (of halomethanes, three hydrides and three carbonyls), ωB97M-V is off by a mean of 0.25 eV (2.1%), which passes the limit of 3% that was set beforehand, as do its trends."], "members": [{"member": "e⁻ + BMe2(NH2) → BMe2⁺ + NH2 + 2 e⁻", "ωB97M-V": 11.74, "PBE0-D3(BJ)": 11.74, "r²SCAN-D4": 11.6, "B2GP-PLYP-D3(BJ)": 11.75, "CCSD(T)": 11.88}, {"member": "e⁻ + AlMe2(NH2) → AlMe2⁺ + NH2 + 2 e⁻", "ωB97M-V": 10.76, "PBE0-D3(BJ)": 10.67, "r²SCAN-D4": 10.7, "B2GP-PLYP-D3(BJ)": 10.75, "CCSD(T)": 10.88}, {"member": "e⁻ + GaMe2(NH2) → GaMe2⁺ + NH2 + 2 e⁻", "ωB97M-V": 9.86, "PBE0-D3(BJ)": 9.76, "r²SCAN-D4": 9.78, "B2GP-PLYP-D3(BJ)": 9.86, "CCSD(T)": 10.02}, {"member": "e⁻ + InMe2(NH2) → InMe2⁺ + NH2 + 2 e⁻", "ωB97M-V": 9.12, "PBE0-D3(BJ)": 8.95, "r²SCAN-D4": 8.94, "B2GP-PLYP-D3(BJ)": 9.03, "CCSD(T)": 9.17}, {"member": "e⁻ + SiMe2(NH2) → SiMe2⁺ + NH2 + 2 e⁻", "ωB97M-V": 11.07, "PBE0-D3(BJ)": 11.1, "r²SCAN-D4": 11.07, "B2GP-PLYP-D3(BJ)": 11.11, "CCSD(T)": 11.24}, {"member": "e⁻ + GeMe2(NH2) → GeMe2⁺ + NH2 + 2 e⁻", "ωB97M-V": 10.31, "PBE0-D3(BJ)": 10.3, "r²SCAN-D4": 10.31, "B2GP-PLYP-D3(BJ)": 10.35, "CCSD(T)": 10.48}, {"member": "e⁻ + SnMe2(NH2) → SnMe2⁺ + NH2 + 2 e⁻", "ωB97M-V": 9.76, "PBE0-D3(BJ)": 9.68, "r²SCAN-D4": 9.7, "B2GP-PLYP-D3(BJ)": 9.72, "CCSD(T)": 9.85}], "agreement": {"margin": 0.05, "all methods": {"on_each_member's_sign": {"agree": 7, "disagree": 0}, "on_each_pair's_order": {"agree": 21, "disagree": 0}}, "PBE0-D3(BJ) against ωB97M-V": {"on_each_member's_sign": {"agree": 7, "disagree": 0}, "on_each_pair's_order": {"agree": 21, "disagree": 0}, "mean_difference": -0.06, "mean_absolute_difference_as_percent_of_the_mean_size": 0.7, "mean_absolute_difference_in_changes_between_members_as_percent_of_their_mean_size": 7.7}, "r²SCAN-D4 against ωB97M-V": {"on_each_member's_sign": {"agree": 7, "disagree": 0}, "on_each_pair's_order": {"agree": 21, "disagree": 0}, "mean_difference": -0.0743, "mean_absolute_difference_as_percent_of_the_mean_size": 0.7, "mean_absolute_difference_in_changes_between_members_as_percent_of_their_mean_size": 7.4}, "B2GP-PLYP-D3(BJ) against ωB97M-V": {"on_each_member's_sign": {"agree": 7, "disagree": 0}, "on_each_pair's_order": {"agree": 21, "disagree": 0}, "mean_difference": -0.00714, "mean_absolute_difference_as_percent_of_the_mean_size": 0.3, "mean_absolute_difference_in_changes_between_members_as_percent_of_their_mean_size": 5.0}, "CCSD(T) against ωB97M-V": {"on_each_member's_sign": {"agree": 7, "disagree": 0}, "on_each_pair's_order": {"agree": 21, "disagree": 0}, "mean_difference": 0.129, "mean_absolute_difference_as_percent_of_the_mean_size": 1.2, "mean_absolute_difference_in_changes_between_members_as_percent_of_their_mean_size": 4.9}}}, {"quantity": "the threshold at 0 K of dissociative attachment, with the electron on what remains, in eV", "methods_and_checks": ["A threshold is the least energy that an electron has to bring for the parts at rest, with no barrier or resonance calculated, and a negative one means that the step gives out energy. Single points in PySCF, in a triple-zeta basis with diffuse functions (quadruple zeta for CCSD(T)), on ωB97X-D3(BJ) structures, with a shared spin–orbit shift and, unless the value is vertical, zero-point energy. A member may never have been made. Each ion has the lowest form that any start reached. Other isomers weren't searched for, and may lie lower. Thresholds of attachment aren't checked against measurements."], "members": [{"member": "e⁻ + BMe2(NH2) → BMe2⁻ + NH2", "ωB97M-V": 5.82, "PBE0-D3(BJ)": 5.78, "r²SCAN-D4": 5.64, "B2GP-PLYP-D3(BJ)": 5.8, "CCSD(T)": 5.64}, {"member": "e⁻ + AlMe2(NH2) → AlMe2⁻ + NH2", "ωB97M-V": 3.84, "PBE0-D3(BJ)": 3.7, "r²SCAN-D4": 3.72, "B2GP-PLYP-D3(BJ)": 3.85, "CCSD(T)": 3.73}, {"member": "e⁻ + GaMe2(NH2) → GaMe2⁻ + NH2", "ωB97M-V": 3.0, "PBE0-D3(BJ)": 2.97, "r²SCAN-D4": 2.89, "B2GP-PLYP-D3(BJ)": 3.05, "CCSD(T)": 3.01}, {"member": "e⁻ + InMe2(NH2) → InMe2⁻ + NH2", "ωB97M-V": 2.07, "PBE0-D3(BJ)": 1.98, "r²SCAN-D4": 1.88, "B2GP-PLYP-D3(BJ)": 2.01, "CCSD(T)": 1.99}, {"member": "e⁻ + SiMe2(NH2) → SiMe2⁻ + NH2", "ωB97M-V": 3.0, "PBE0-D3(BJ)": 2.99, "r²SCAN-D4": 2.93, "B2GP-PLYP-D3(BJ)": 3.06, "CCSD(T)": 2.95}, {"member": "e⁻ + GeMe2(NH2) → GeMe2⁻ + NH2", "ωB97M-V": 2.01, "PBE0-D3(BJ)": 1.99, "r²SCAN-D4": 1.9, "B2GP-PLYP-D3(BJ)": 2.05, "CCSD(T)": 1.99}, {"member": "e⁻ + SnMe2(NH2) → SnMe2⁻ + NH2", "ωB97M-V": 1.39, "PBE0-D3(BJ)": 1.34, "r²SCAN-D4": 1.26, "B2GP-PLYP-D3(BJ)": 1.35, "CCSD(T)": 1.32}], "agreement": {"margin": 0.05, "all methods": {"on_each_member's_sign": {"agree": 7, "disagree": 0}, "on_each_pair's_order": {"agree": 19, "disagree": 0, "too_close_to_tell": 2}}, "PBE0-D3(BJ) against ωB97M-V": {"on_each_member's_sign": {"agree": 7, "disagree": 0}, "on_each_pair's_order": {"agree": 19, "disagree": 0, "too_close_to_tell": 2}, "mean_difference": -0.0543, "mean_absolute_difference_as_percent_of_the_mean_size": 1.8, "mean_absolute_difference_in_changes_between_members_as_percent_of_their_mean_size": 3.1}, "r²SCAN-D4 against ωB97M-V": {"on_each_member's_sign": {"agree": 7, "disagree": 0}, "on_each_pair's_order": {"agree": 19, "disagree": 0, "too_close_to_tell": 2}, "mean_difference": -0.13, "mean_absolute_difference_as_percent_of_the_mean_size": 4.3, "mean_absolute_difference_in_changes_between_members_as_percent_of_their_mean_size": 2.9}, "B2GP-PLYP-D3(BJ) against ωB97M-V": {"on_each_member's_sign": {"agree": 7, "disagree": 0}, "on_each_pair's_order": {"agree": 19, "disagree": 0, "too_close_to_tell": 2}, "mean_difference": 0.00571, "mean_absolute_difference_as_percent_of_the_mean_size": 1.3, "mean_absolute_difference_in_changes_between_members_as_percent_of_their_mean_size": 3.4}, "CCSD(T) against ωB97M-V": {"on_each_member's_sign": {"agree": 7, "disagree": 0}, "on_each_pair's_order": {"agree": 19, "disagree": 0, "too_close_to_tell": 2}, "mean_difference": -0.0714, "mean_absolute_difference_as_percent_of_the_mean_size": 2.5, "mean_absolute_difference_in_changes_between_members_as_percent_of_their_mean_size": 4.4}}}]}